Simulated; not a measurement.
{"formula": "Ba2Sn3O8", "space_group": "C2/m", "property": "point defect", "of": {"defect": "La on Ba's site"}, "method": {"name": "r²SCAN supercell at one k-point, searched from several starting structures in PBEsol, relaxed in VASP, given its energies by single points in our DFT code, corrected for its size, and set against HSE06's band edges", "program": "VASP 6.6.1 for the supercells' structures, with our DFT code for their energies, our DFT code for the band edges and the permittivity, and pydefect 0.10.1 for the correction", "known_error": "Twenty donors' levels were 0.15 eV from measured ones on average, but the seven deeper than 0.1 eV were 0.4 off and the worst 1.4; formation energies were 0.5 eV off for Schottky and Frenkel pairs, nearly all in halides, and a like calculation of neutral oxygen vacancies was 0.8 eV off. All those tests but the oxygen vacancies' had VASP's energies for the supercells, and not our DFT code's. The cells weren't relaxed again in our DFT code, which would usually change the energies only slightly."}, "notes": ["Charges from +1 to −1 were calculated, in a supercell of 65 atoms whose images lie 10.2 Å apart. There, at one mean-value k-point, away from Γ, VASP relaxed ten defect structures with PBEsol, and then, with r²SCAN, the best at each charge that the defect held. A relaxation stops, often at its first step in the second functional, once it is predicted to gain under 4 meV more in the first or 8 meV in the second, and that gain is counted. One that runs out of steps may have up to 50 meV left. The size correction (after Kumagai and Oba) uses a static permittivity of 9.3 to 10.4 by axis.", "The remaining notes are on the crystal's structure and ground state.", "The gap in r²SCAN is typically 20 to 30% too narrow, by our tests."], "caution": "Some of these results are doubtful; see the notes after them.", "structure": {"cell": {"a": 12.628, "b": 6.49, "c": 5.475, "beta": 110.01}, "sites": [["Ba", "4i", 0.2822, 0, 0.832], ["Sn", "2a", 0, 0, 0], ["Sn", "4h", 0, 0.2594, 0.5], ["O", "4i", 0.0914, 0, 0.4031], ["O", "4i", 0.3966, 0, 0.5215], ["O", "8j", 0.0929, 0.2169, 0.8853]], "relaxed_in": "r²SCAN", "starting_structure": "a calculated one, made by putting other elements into a structure from the Materials Project or the Crystallography Open Database and relaxing it with the learned potential PET-OMat"}, "values": {"host_band_gap_eV": 3.87, "stable_charges": [1, 0], "further_charges_may_be_stable": true, "transition_levels": [{"charges": "+1/0", "above_valence_band_eV": null, "below_conduction_band_eV": null}], "formation_energy_with_fermi_level_at_valence_band_top_eV": {"+1": -2.59, "0": null}, "formation_energy_with_fermi_level_in_mid_gap_eV": -0.66, "growth_for_these_energies": {"favours_the_defect": "most", "chemical_potentials_from_elements_at_0_K_eV": {"La": -5.66, "Ba": -3.9}, "in_equilibrium_with": ["the phases into which the crystal would decompose, in its place", "elemental Sn", "solid SnO₂ from the Materials Project", "solid BaSnO₃ from the Materials Project", "solid La₂Sn₂O₇ from the Materials Project"]}, "unpaired_electrons": {"+1": 0, "0": 1}}, "ground_state": {"method": "r²SCAN", "program": "our DFT code", "energy_above_hull_meV_per_atom": 46, "magnetic_order": "none"}, "notes_on_the_results": {"notes": ["Aligned by the mean electrostatic potential, HSE06's valence-band top lies 0.79 eV below r²SCAN's, and its conduction-band bottom 0.24 eV above r²SCAN's, whose gap is 2.83 eV with the supercell's settings. These values leave out spin–orbit coupling, which hardly changes the ground state's gap. Unless it is said below, a deep level stays put while those edges move, so its depth changes by that edge's shift.", "The formation energies and levels are from single points in our DFT code with r²SCAN, at the same k-point, on the structures that VASP relaxed: the perfect cell's and the defect's at a charge of +1, and also as the trapped electron distorts it. The elements' energies are our DFT code's too, as the chemical potentials are. The structures, the spins and the orbitals that decide which states count are VASP's. So are r²SCAN's own gap and band edges above.", "It isn't known whether the defect can turn negative.", "At a charge of +1, it has 6 O at 2.38 to 2.69 Å, where Ba had 6 O at 2.57 to 2.87 Å. At a charge of 0 the defect has the localised electron. 31% of its orbital is on one Sn, with 36% in all on five O nearby. The Sn's 6 bonds to O, of 2.04 to 2.24 Å, lengthen by between 0.04 and 0.33 Å.", "These energies put the crystal 46 meV per atom above its competing phases of other formulas, so it is taken as level with them, which narrows the chemical potentials' range or fixes them.", "Where La has a partly filled d or f shell, its levels are less sure, since r²SCAN misplaces such a shell. At a charge of −1 the extra electrons spread widely from each of the search's usual starting structures that settled in PBEsol, whose conduction band lies too low. So four distorted starting structures were relaxed again at a k-point where that band lies 0.63 eV higher. None gave a settled structure with those electrons localised in the gap. A DX centre isn't ruled out.", "These further numbers aren't settled. The distortion that traps the electron costs 1.06 eV, so that its light would peak at 2.73 eV.", "At a charge of 0 the electron is loosely trapped. In our tests such ones came out up to 1.1 eV deeper than in HSE06, so that charge's energy and levels aren't settled.", "These numbers aren't settled, and are only for information. With the Fermi level at the valence-band top, the formation energy came out at 1.19 eV at a charge of 0. A localised carrier's energy is from an orbital of the distorted cell without it, and moves with its band edge from r²SCAN to HSE06. Counted from the valence-band top, the runs put the level (+1/0) at 3.78 eV.", "O₂ is taken as no richer than at 1000 K and 1 bar, and all else is at 0 K. With the Fermi level less than 2.59 eV above the valence-band top its energy is below zero, so it would form until it had pushed the Fermi level back.", "Only the nearest neighbours are listed, so longer bonds may be left out. HSE06 often makes so wide a gap too narrow, by a few tenths of an eV or, in the widest, by over 2 eV, so levels may lie further from one edge or both than is given, and one just inside the true gap may be missed. The edges' error also passes into the formation energies of charged states, and of those with a shallow or localised carrier."]}, "run_times": {"this_property": ["Our DFT code, r²SCAN single point, 4 runs: from 6 s (13 atoms, 48 k-points) to 18 s (65 atoms, 1 k-point, charged cell) on 4 vCPUs, summing to 57 s.", "Our DFT code, HSE06 single point with band energies (13 atoms, 48 k-points, bands at 3 k-points): 82 s on 16 vCPUs (AMD EPYC).", "Our DFT code, r²SCAN single point with band energies, 2 runs (13 atoms, 100 k-points): 12 s (bands at 15 k-points) and 16 s (bands at 4 k-points) on 4 vCPUs.", "Our DFT code, r²SCAN DFPT Γ-point phonons, permittivity and Born charges with their ground state (13 atoms, 48 k-points, further k-points of its own for the field's response): 29 s on 16 vCPUs (AMD EPYC).", "pydefect, finite-size charge corrections, 17 runs: 2 to 3 s each on 4 vCPUs (AMD EPYC), summing to 38 s.", "Its runs, timed or not, include those on the perfect crystal, and any on an element, but not those behind its hull of competing phases."]}}